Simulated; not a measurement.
{"material": "amorphous SiO₂/largely crystalline HfO₂ with an oxide layer of 75% Te and 25% Dy", "family": "dipole layers between amorphous silica and largely crystalline hafnia", "design": {"dopant": "Te", "codopant": "Dy", "share": 25}, "added_cations_1e14_per_cm2": {"Dy": 1.81, "Te": 5.44}, "method": "Learned potentials made this structure. NEP89 quenched the two films, and PET-MAD relaxed them, and then, with every mass set to 25 u, melted the middle of the stack at 5000 K, held it at 3200 K for 4.5 ps, cooled it to 1400 K in 9 ps and then to 100 K, and relaxed it. r²SCAN in our DFT code at 500 eV (PAW, Γ point, dipole correction) then relaxed it for up to 12 steps, towards 0.12 eV/Å. Atoms tagged 0 stayed where the potentials put them, and those tagged 2 moved as one body. The undoped stacks' and crystalline oxides' values were calculated beforehand in our DFT code, with the same PAW files. A threshold shift is the vacuum step of a blank, which is the same stack with a layer of HfO₂, less this stack's. The learned potential is poor for open 4f shells, so it melted Y in place of Dy, and only the DFT relaxation tells the two apart. There Dy is trivalent, with its 4f electrons held in the core, so their levels are left out of the gap.", "check_against_measurements": "This method missed its check: for six elements, differences between mean shifts were 0.32 V off, where 0.25 was allowed and predicting no change gives 0.44. That supports a large change's direction, and not its size. The other quantities are unchecked. Measured with Dy alone, in other stacks: about −0.25 V from a 1 nm cap, of which an unknown share reached the interface (Van Elshocht et al., Journal of Vacuum Science and Technology B 27, 209, 2009). No measured shift was compared for Te.", "limits": "There is no silicon channel, gate metal or fixed charge, and the layer was put at the interface by hand. The potentials have no explicit long-range electrostatics. PET-MAD's energies favour large dipoles more than r²SCAN's do, so it probably exaggerates differences between layers. The slab's free faces can set its gap. The melt's height is fixed by an assumed volume for each oxide, which the added thickness mostly repeats.", "note": "This is one small glass. Its step scatters from glass to glass by 0.6 to 1.2 V, depending on the layer, so only the mean of many is a prediction. A state's shares are as our DFT code divides it among the atoms, and another division would give other shares.", "caution": "Some of these results are doubtful; see the notes after them.", "zero_of_the_shifts": "The blank only adds HfO₂ to HfO₂, which should shift nothing, yet its vacuum step lies 0.26 ± 0.05 V from that of the stack with no layer, for an unknown cause. So the zero of these shifts is unsure by about that much, and those from the blank were mostly more negative than the measured ones.", "threshold_shift_of_all_cells_V": {"mean": -0.775, "standard_error": 0.076, "cells": 127, "mean_from_the_stack_with_no_layer": -0.503}, "r2SCAN": {"vacuum_step_hafnia_less_silica_eV": 0.103, "slab_gap_eV": 2.813, "highest_filled_state_shares": {"O": 0.76, "Si": 0.0, "Hf": 0.04, "Dy": 0.0, "Te": 0.2}, "lowest_empty_state_shares": {"O": 0.46, "Si": 0.02, "Hf": 0.03, "Dy": 0.01, "Te": 0.49}, "threshold_shift_V": -1.711, "largest_force_left_eV_per_angstrom": 0.109, "dopants": {"Dy": {"effective_coordination_number": 4.7, "oxygen_bond_angstrom": 2.224, "share_of_its_oxygens_on_Si": 0.6, "share_of_its_oxygens_on_Hf": 0.3}, "Te": {"effective_coordination_number": 3.75, "oxygen_bond_angstrom": 1.975, "share_of_its_oxygens_on_Si": 0.14, "share_of_its_oxygens_on_Hf": 0.76}}, "Si_O_Si_bridges": 45, "oxygens_on_one_Si": 6, "O_O_bonds": 0}, "structure_from_the_learned_potentials": {"cell_angstrom": [10.5, 10.5, 30.0], "elements": "O O O Si O Si O Si O O O Si Si O Si O Si O O Si O O O Si Si O O O Si Si O Si O Si O Si O Si O Si O O Si O Si O O O O Si O O O O O O O O O O Si O Si O Si O O O O O Si O Hf Hf O Hf O O O O O O Hf O Hf Hf O Hf O Hf O O O O O Hf Hf Hf O O Hf O Hf O O O O Hf Hf O O O Hf O O O Hf O O Hf O O O Hf O O O O O O Hf O Hf O O O Hf O O Hf O O Hf O Dy O Te O O O Te O O O Te Te O Te Dy Te O O O O O O O", "tags": "11101001101000111110100100000011100101010110010010110101001111001000111022211212212212111122111211121212112121212212112221222121211121221212122111111111111111111111111", "positions_angstrom": [[2.55, 5.96, 10.112], [4.019, 1.935, 11.875], [4.382, 0.31, 9.866], [3.048, 6.274, 8.586], [5.936, 6.154, 10.142], [3.704, 4.766, 6.12], [3.866, 1.414, 7.631], [4.628, 0.514, 11.434], [9.943, 6.702, 14.33], [5.513, 8.206, 5.506], [6.752, 4.816, 12.224], [8.765, 9.824, 6.438], [5.03, 0.634, 8.448], [2.208, 0.648, 5.682], [0.539, 7.352, 13.385], [9.737, 0.266, 11.962], [5.658, 7.364, 9.105], [6.203, 0.139, 11.652], [8.493, 1.562, 9.994], [8.962, 6.721, 6.63], [3.554, 7.272, 12.256], [8.94, 5.704, 7.909], [10.147, 10.12, 5.594], [2.695, 6.002, 11.736], [7.987, 1.631, 8.425], [7.657, 6.452, 5.659], [0.04, 3.918, 9.067], [5.44, 9.821, 7.556], [5.764, 9.775, 5.949], [8.961, 4.293, 8.706], [7.9, 8.597, 15.188], [6.601, 9.071, 11.38], [0.669, 1.433, 9.004], [3.611, 1.467, 6.031], [2.461, 5.691, 5.518], [4.341, 8.437, 13.046], [8.666, 0.412, 7.628], [9.22, 1.751, 11.42], [1.766, 6.825, 7.764], [0.832, 10.316, 9.208], [6.324, 6.992, 7.703], [7.889, 4.371, 9.942], [3.756, 3.351, 11.088], [6.371, 1.542, 8.498], [6.106, 6.777, 6.098], [0.077, 8.378, 12.116], [8.414, 3.063, 7.776], [5.112, 5.533, 5.694], [1.771, 10.129, 10.487], [1.471, 6.856, 6.155], [6.174, 8.683, 9.876], [9.956, 9.486, 9.678], [4.819, 0.511, 5.354], [3.388, 4.569, 12.096], [8.879, 8.308, 7.035], [5.193, 3.686, 10.359], [3.632, 4.993, 7.741], [3.628, 3.132, 5.708], [1.304, 6.167, 12.546], [0.107, 2.59, 11.296], [9.58, 9.284, 11.219], [8.139, 8.712, 11.504], [1.202, 9.896, 6.101], [1.726, 8.403, 5.621], [6.447, 4.716, 10.628], [1.096, 9.805, 7.705], [4.09, 7.516, 8.784], [7.354, 10.024, 5.622], [8.206, 2.368, 12.505], [2.458, 3.112, 10.115], [0.888, 2.782, 9.857], [10.402, 6.494, 5.888], [4.148, 9.376, 24.212], [9.405, 9.371, 24.224], [5.295, 0.623, 24.646], [0.368, 7.812, 19.475], [9.823, 2.08, 18.939], [0.369, 2.371, 22.828], [1.931, 2.097, 18.763], [5.62, 5.875, 22.827], [5.291, 4.126, 24.641], [7.404, 0.666, 20.92], [4.144, 5.873, 24.211], [8.151, 2.372, 22.641], [3.662, 5.081, 17.044], [1.486, 0.623, 23.11], [7.403, 2.923, 18.596], [6.777, 4.65, 17.607], [1.632, 1.381, 13.922], [8.606, 5.735, 20.609], [0.372, 9.373, 22.829], [8.146, 5.875, 22.64], [1.691, 0.734, 20.887], [7.996, 5.965, 16.101], [4.133, 0.541, 20.237], [1.481, 7.622, 23.106], [8.625, 2.054, 17.131], [0.685, 0.476, 18.578], [7.017, 4.172, 21.017], [2.855, 0.628, 24.585], [8.071, 9.425, 16.969], [0.048, 7.618, 24.639], [5.986, 7.428, 19.074], [5.29, 7.624, 24.643], [5.85, 2.836, 13.82], [9.988, 9.746, 19.715], [8.109, 0.624, 24.603], [8.205, 9.318, 20.591], [4.145, 2.373, 24.214], [2.844, 6.785, 16.498], [2.894, 5.87, 22.623], [9.4, 7.612, 20.83], [1.482, 4.121, 23.107], [2.9, 9.384, 22.624], [1.669, 7.858, 20.947], [5.626, 9.376, 22.832], [8.073, 2.571, 20.47], [6.862, 7.652, 20.959], [2.851, 4.124, 24.58], [9.403, 2.369, 24.224], [0.366, 5.87, 22.824], [9.843, 7.709, 17.399], [8.105, 7.624, 24.597], [6.736, 4.124, 23.123], [0.048, 4.12, 24.642], [5.084, 5.691, 18.45], [2.898, 2.371, 22.623], [5.069, 3.355, 17.528], [2.852, 7.625, 24.575], [7.227, 0.668, 16.717], [3.043, 9.371, 20.47], [9.335, 4.318, 17.421], [9.4, 5.869, 24.223], [7.588, 6.006, 18.909], [8.105, 4.122, 24.597], [8.155, 9.381, 22.641], [0.574, 3.887, 19.179], [0.052, 0.62, 24.644], [6.167, 7.993, 16.965], [6.74, 0.624, 23.127], [5.866, 8.241, 12.541], [5.625, 2.374, 22.833], [6.735, 7.624, 23.124], [1.939, 4.542, 17.838], [1.537, 10.231, 12.611], [5.623, 5.481, 15.969], [1.346, 2.158, 15.588], [1.477, 8.489, 14.131], [1.852, 9.239, 18.638], [10.487, 5.856, 19.391], [7.47, 3.73, 13.658], [7.341, 9.041, 18.816], [9.528, 3.949, 20.665], [3.818, 9.899, 12.366], [5.205, 2.449, 15.823], [9.928, 5.995, 16.44], [9.658, 0.17, 17.237], [6.537, 7.161, 15.282], [2.58, 8.745, 16.097], [3.068, 2.202, 20.44], [4.334, 8.228, 19.644], [7.138, 3.196, 15.973], [1.676, 0.5, 16.543], [4.233, 8.599, 14.618], [1.654, 3.732, 20.86], [3.716, 3.606, 15.448], [9.942, 2.251, 15.52]]}, "structure_after_r2SCAN": {"cell_angstrom": [10.5, 10.5, 30.0], "elements": "O O O Si O Si O Si O O O Si Si O Si O Si O O Si O O O Si Si O O O Si Si O Si O Si O Si O Si O Si O O Si O Si O O O O Si O O O O O O O O O O Si O Si O Si O O O O O Si O Hf Hf O Hf O O O O O O Hf O Hf Hf O Hf O Hf O O O O O Hf Hf Hf O O Hf O Hf O O O O Hf Hf O O O Hf O O O Hf O O Hf O O O Hf O O O O O O Hf O Hf O O O Hf O O Hf O O Hf O Dy O Te O O O Te O O O Te Te O Te Dy Te O O O O O O O", "tags": "11101001101000111110100100000011100101010110010010110101001111001000111022211212212212111122111211121212112121212212112221222121211121221212122111111111111111111111111", "positions_angstrom": [[2.591, 5.902, 10.092], [4.058, 1.866, 11.838], [4.402, 0.255, 9.851], [3.048, 6.274, 8.586], [5.893, 6.097, 10.12], [3.704, 4.766, 6.12], [3.866, 1.414, 7.631], [4.666, 0.447, 11.418], [10.06, 6.512, 14.249], [5.513, 8.206, 5.506], [6.7, 4.707, 12.193], [8.765, 9.824, 6.438], [5.03, 0.634, 8.448], [2.208, 0.648, 5.682], [0.613, 7.24, 13.322], [9.801, 0.223, 11.936], [5.654, 7.329, 9.111], [6.245, 0.091, 11.622], [8.496, 1.542, 9.996], [8.962, 6.721, 6.63], [3.63, 7.19, 12.223], [8.94, 5.704, 7.909], [10.147, 10.12, 5.594], [2.771, 5.925, 11.706], [7.987, 1.631, 8.425], [7.657, 6.452, 5.659], [0.04, 3.918, 9.067], [5.44, 9.821, 7.556], [5.764, 9.775, 5.949], [8.961, 4.293, 8.706], [8.106, 8.275, 14.954], [6.659, 9.03, 11.347], [0.664, 1.417, 9.016], [3.611, 1.467, 6.031], [2.461, 5.691, 5.518], [4.428, 8.349, 13.009], [8.666, 0.412, 7.628], [9.235, 1.707, 11.43], [1.766, 6.825, 7.764], [0.855, 10.304, 9.217], [6.324, 6.992, 7.703], [7.878, 4.365, 9.922], [3.779, 3.276, 11.062], [6.371, 1.542, 8.498], [6.106, 6.777, 6.098], [0.117, 8.305, 12.101], [8.414, 3.063, 7.776], [5.112, 5.533, 5.694], [1.814, 10.1, 10.476], [1.471, 6.856, 6.155], [6.221, 8.64, 9.847], [10.001, 9.444, 9.667], [4.819, 0.511, 5.354], [3.454, 4.498, 12.075], [8.879, 8.308, 7.035], [5.186, 3.617, 10.284], [3.632, 4.993, 7.741], [3.628, 3.132, 5.708], [1.36, 6.077, 12.457], [0.09, 2.592, 11.295], [9.639, 9.239, 11.211], [8.193, 8.677, 11.465], [1.202, 9.896, 6.101], [1.726, 8.403, 5.621], [6.423, 4.658, 10.609], [1.096, 9.805, 7.705], [4.09, 7.516, 8.784], [7.354, 10.024, 5.622], [8.238, 2.266, 12.553], [2.454, 3.067, 10.118], [0.876, 2.771, 9.866], [10.402, 6.494, 5.888], [4.446, 8.99, 23.977], [9.702, 8.985, 23.99], [5.592, 0.237, 24.411], [0.639, 7.446, 19.268], [10.1, 1.722, 18.694], [0.666, 1.985, 22.593], [2.219, 1.755, 18.549], [5.918, 5.489, 22.592], [5.588, 3.74, 24.407], [7.689, 0.288, 20.678], [4.442, 5.486, 23.977], [8.448, 1.985, 22.406], [3.896, 4.751, 16.81], [1.784, 0.237, 22.875], [7.671, 2.563, 18.352], [7.051, 4.27, 17.368], [1.889, 1.352, 13.755], [8.872, 5.367, 20.383], [0.669, 8.987, 22.594], [8.444, 5.488, 22.406], [1.976, 0.362, 20.631], [8.247, 5.642, 15.918], [4.402, 0.181, 19.989], [1.778, 7.236, 22.871], [8.869, 1.643, 16.893], [0.954, 0.135, 18.382], [7.296, 3.792, 20.776], [3.152, 0.242, 24.35], [8.341, 9.044, 16.764], [0.346, 7.231, 24.405], [6.265, 7.045, 18.854], [5.588, 7.237, 24.408], [5.871, 2.713, 13.73], [10.263, 9.389, 19.504], [8.406, 0.237, 24.368], [8.484, 8.944, 20.367], [4.443, 1.986, 23.979], [3.097, 6.432, 16.197], [3.191, 5.483, 22.388], [9.68, 7.24, 20.604], [1.78, 3.735, 22.872], [3.197, 8.998, 22.39], [1.966, 7.486, 20.7], [5.924, 8.99, 22.598], [8.343, 2.202, 20.235], [7.148, 7.255, 20.724], [3.149, 3.738, 24.346], [9.7, 1.982, 23.989], [0.663, 5.484, 22.589], [10.098, 7.364, 17.194], [8.403, 7.238, 24.363], [7.034, 3.738, 22.888], [0.345, 3.734, 24.407], [5.358, 5.33, 18.159], [3.196, 1.985, 22.389], [5.335, 2.992, 17.26], [3.149, 7.239, 24.34], [7.468, 0.266, 16.547], [3.332, 9.007, 20.251], [9.589, 3.972, 17.176], [9.698, 5.483, 23.988], [7.844, 5.613, 18.682], [8.402, 3.736, 24.362], [8.452, 8.995, 22.407], [0.854, 3.53, 18.986], [0.35, 0.234, 24.41], [6.417, 7.594, 16.748], [7.038, 0.238, 22.892], [5.942, 8.164, 12.484], [5.922, 1.987, 22.599], [7.033, 7.238, 22.889], [2.248, 4.262, 17.716], [1.611, 10.118, 12.615], [5.923, 5.056, 15.642], [1.53, 1.951, 15.468], [1.574, 8.339, 14.078], [2.123, 8.88, 18.381], [10.739, 5.499, 19.136], [7.48, 3.658, 13.663], [7.613, 8.641, 18.594], [9.799, 3.584, 20.43], [3.881, 9.803, 12.326], [5.352, 2.068, 15.593], [10.183, 5.652, 16.247], [9.925, -0.222, 17.026], [6.805, 6.819, 15.067], [2.74, 8.446, 16.034], [3.373, 1.846, 20.207], [4.615, 7.876, 19.4], [7.392, 2.761, 15.707], [1.912, 0.253, 16.307], [4.358, 8.514, 14.572], [1.932, 3.359, 20.644], [3.793, 3.164, 15.332], [10.138, 1.858, 15.283]]}, "notes_on_the_results": {"known_limit": "Where our DFT code holds a lanthanide's 4f shell in the core, it uses pslibrary's PAW files with an added f projector. That projector was set by agreement with VASP, so a repeat in VASP isn't wholly independent. "}, "run_times": ["melt and quench of 2 cells with the learned potential PET-MAD, 64 runs (167 atoms): 2,079 to 9,464 s each on 4 vCPUs (AMD EPYC, Intel Xeon).", "r²SCAN relaxation in our DFT code, 127 runs (167 atoms): 166 to 764 s each on 16 vCPUs (AMD EPYC, Intel Xeon).", "HSE06 single point in our DFT code, 4 runs (167 atoms): 463 to 773 s each on 16 vCPUs (AMD EPYC)."]}